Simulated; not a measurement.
{"film": "amorphous InGaZnO₄", "defect": "an oxygen vacancy", "method": "Plane-wave PAW DFT in VASP 6.6.1, with the potentials In_d, Ga_d_GW, Zn, O and H, at 450 eV, in a periodic amorphous cell of about 72 metal atoms, made self-consistent at the one k-point (¼, ¼, ¼). Each run begins with a rough one in PBEsol, which in a charged cell gives a BRMIX warning, as it starts from neutral atoms. Every run is a single point at a structure that r²SCAN relaxed in our DFT code, in a cell that a learned potential had quenched. A defect's structure is a minimum from a search about one site. It needn't be the lowest there, nor its charge the stable one. The cell has one defect for about 100 O, and a uniform background cancels any charge. Its O are matched to the perfect film's by the least movement, which also names any vacant site, and a distance from the defect is from the nearest of that site and its H. r²SCAN and LAK are meta-GGAs, and HSE06 is a screened hybrid. A hyperfine coupling, as ESR or ENDOR sees it, is between the cell's one unpaired electron and a nucleus, with the atoms at rest, scalar relativity and no spin–orbit coupling. It has an isotropic (Fermi contact) part and a dipolar one, and its principal values include both. The core's polarisation is included for O, and left out for the metals. The nuclear g-factors are 5.586 for ¹H, −0.758 for ¹⁷O, 1.231 for ¹¹⁵In, 1.344 for ⁶⁹Ga and 0.350 for ⁶⁷Zn, from PySCF's table. An atom's spin is that within its own sphere, so the atoms' spins add up to less than one, and H's small sphere holds only about 37% of a neutral H atom's. The spread is the share of the atoms over which the spin lies, by the participation ratio of their spins' sizes. The pattern's standard deviation is that in field of all the ESR lines together, resolved splittings included, from the couplings of all the cell's In, Ga and H, taken as those isotopes, over all directions, at a g of 2 and in a much greater field. It isn't one line's width, and where one nucleus gives most of it, ESR may see separate lines. In, Ga and Zn count as bonded to O within 2.65, 2.35 and 2.5 Å, and to H within 2.45, 2.2 and 2.25, and H to O within 1.3.", "film's_making": "The film is modelled by 8 cubic, periodic and stoichiometric cells of 168 atoms, with no surface and no hydrogen of their own. A learned potential cooled each from a melt, at 10 K/ps from 1,900 to 700 K, at no pressure. r²SCAN relaxed the cells to zero pressure, though a cube keeps a shear stress of about 1 GPa, and aged them: it put a vacancy (neutral, and +2) or a proton at each O, or a hydride beside each metal atom, relaxed, undid that and relaxed again, and kept any form that was over 0.04 eV lower with no O–O or metal–metal bond. A wider search can still find lower ones. A sputtered or ALD film isn't made so, and its structure may differ.", "known_errors": "Such a form is almost never the stable one, and many sites have none. Of about 2,100, 99% lay over the mean of the two neighbouring charges in HSE06, and a neutral H atom by 1.7 to 3.2 eV. In eight small radicals in r²SCAN, each element's largest principal values were on average within 3% of those of PySCF with all electrons. In another, whose spin lies in a p orbital of O, r²SCAN's isotropic part there was 50% too large, and HSE06's 4%. At a Zn with spin in its d shell, the core's term that is left out can exceed the isotropic coupling. In six defects' cells in r²SCAN, four k-points moved the largest isotropic coupling by at most 3%, though in three the gap closed, so a larger cell, which wasn't tried, might not hold the electron so. LAK's and HSE06's values are at r²SCAN's structure, and would differ at their own. No second code has repeated a film.", "lab_check": "Against the largest principal values at ten nuclei, of interstitial Zn in ZnSe, H in CaF₂, muonium in MgO and the radicals ZnH, GaO and InO, HSE06's median miss was 5%, with eight within 30%, which passes our bars of 15% and three quarters. r²SCAN's was 5%, and LAK's 6%. But the only Ga and In among them, in GaO and InO, were 46 and 68% too small in HSE06, 30 and 44% in r²SCAN, and 10 and 12% in LAK. We found no measured coupling of a vacancy, or in a film.", "series": "Hyperfine couplings: oxygen vacancies in amorphous InGaZnO₄", "cell": {"name": "cell 7, site 153", "atoms_with_no_defect": "In24 Ga24 Zn24 O96", "side_Å": 12.85, "film's_density_g/cm³": 5.84}, "charge": "+1", "metals_about_the_vacant_site_in_the_perfect_film": "InGaZn", "electrons": "one more than O²⁻, OH⁻, H⁻ and H₂ need", "spin's_spread": {"r²SCAN": 0.047, "LAK": 0.047, "HSE06": 0.041}, "atom_with_the_most_spin_in_its_sphere": {"r²SCAN": "Ga 34", "LAK": "Ga 34", "HSE06": "Ga 34"}, "nuclei,_which_are_any_H_and_the_atoms_with_the_most_spin_or_contact_density": [{"nucleus": "⁶⁹Ga of atom 34", "neighbours": "O at 1.84, 1.84 and 1.87 Å; nearest metal Zn at 2.85 Å", "from_the_defect_Å": 1.67, "in_the_perfect_film": "O at 1.81, 1.82, 1.84 and 1.86 Å; nearest metal Zn at 2.74 Å", "moved_from_there_Å": 0.19, "spin_in_s,_p_and_d": {"r²SCAN": "0.085 0.104 0.007", "LAK": "0.087 0.104 0.006", "HSE06": "0.087 0.106 0.009"}, "isotropic_coupling_MHz": {"r²SCAN": 1624, "LAK": 1684, "HSE06": 1646}, "principal_values_MHz": {"r²SCAN": [1557, 1559, 1758], "LAK": [1612, 1613, 1827], "HSE06": [1577, 1578, 1784]}}, {"nucleus": "¹⁷O of atom 112", "neighbours_(and_how_many_O_each_metal_has)": "Ga at 1.88 Å (5 O), Zn at 1.96 Å (3 O), In at 2.07 Å (4 O)", "from_the_defect_Å": 2.64, "in_the_perfect_film": "Ga at 1.88 Å (5 O), Zn at 2.08 Å (4 O), In at 2.12 Å (5 O), Zn at 2.44 Å (5 O)", "moved_from_there_Å": 0.22, "spin_in_s,_p_and_d": {"r²SCAN": "0.002 0.052 0.000", "LAK": "0.002 0.054 0.000", "HSE06": "0.002 0.051 0.000"}, "isotropic_coupling_MHz": {"r²SCAN": -17.7, "HSE06": -17.4}, "principal_values_MHz": {"r²SCAN": [-7.1, -7.2, -38.7], "LAK": [-9.4, -9.9, -39.7], "HSE06": [-6.8, -7.1, -38.4]}}, {"nucleus": "¹⁷O of atom 91", "neighbours_(and_how_many_O_each_metal_has)": "Ga at 1.87 Å (3 O), Zn at 1.98 Å (4 O), Zn at 2.01 Å (4 O), Zn at 2.11 Å (6 O)", "from_the_defect_Å": 2.68, "in_the_perfect_film": "Ga at 1.86 Å (4 O), Zn at 1.99 Å (4 O), Zn at 2.00 Å (4 O), Zn at 2.03 Å (6 O)", "moved_from_there_Å": 0.13, "spin_in_s,_p_and_d": {"r²SCAN": "0.004 0.048 0.000", "LAK": "0.004 0.051 0.000", "HSE06": "0.004 0.047 0.000"}, "isotropic_coupling_MHz": {"r²SCAN": -33.7, "LAK": -35.6, "HSE06": -34.3}, "principal_values_MHz": {"r²SCAN": [-23.7, -23.9, -53.4], "LAK": [-25.8, -25.9, -55.2], "HSE06": [-24.2, -24.6, -54.0]}}, {"nucleus": "¹¹⁵In of atom 3", "neighbours": "O at 2.05, 2.07, 2.16 and 2.18 Å; nearest metal Ga at 3.03 Å", "from_the_defect_Å": 2.17, "in_the_perfect_film": "O at 2.08, 2.10, 2.12, 2.17 and 2.21 Å; nearest metal Ga at 3.03 Å", "moved_from_there_Å": 0.09, "spin_in_s,_p_and_d": {"r²SCAN": "0.011 0.014 0.008", "LAK": "0.009 0.014 0.008", "HSE06": "0.013 0.015 0.008"}, "isotropic_coupling_MHz": {"r²SCAN": 337, "LAK": 257, "HSE06": 354}, "principal_values_MHz": {"r²SCAN": [313, 320, 379], "LAK": [231, 239, 301], "HSE06": [326, 334, 401]}}, {"nucleus": "¹¹⁵In of atom 23", "neighbours": "O at 2.06, 2.07, 2.16, 2.22 and 2.25 Å; nearest metal In at 3.15 Å", "from_the_defect_Å": 4.41, "in_the_perfect_film": "O at 2.00, 2.07, 2.16, 2.21 and 2.25 Å; nearest metal In at 3.13 Å", "moved_from_there_Å": 0.11, "spin_in_s,_p_and_d": {"r²SCAN": "0.002 0.001 0.001", "LAK": "0.002 0.002 0.001", "HSE06": "0.002 0.001 0.000"}, "isotropic_coupling_MHz": {"r²SCAN": 63.1, "LAK": 53.7, "HSE06": 54.2}, "principal_values_MHz": {"r²SCAN": [61.0, 61.2, 67.0], "LAK": [51.5, 51.7, 57.9], "HSE06": [52.3, 52.5, 58.0]}}, {"nucleus": "¹¹⁵In of atom 16", "neighbours": "O at 2.15, 2.15, 2.19, 2.19, 2.23 and 2.24 Å; nearest metal Ga at 2.96 Å", "from_the_defect_Å": 4.83, "in_the_perfect_film": "O at 2.15, 2.16, 2.18, 2.18, 2.22 and 2.24 Å; nearest metal Ga at 2.94 Å", "moved_from_there_Å": 0.08, "spin_in_s,_p_and_d": {"r²SCAN": "0.001 0.001 0.001", "LAK": "0.001 0.001 0.001", "HSE06": "0.001 0.001 0.001"}, "isotropic_coupling_MHz": {"r²SCAN": 38.6, "LAK": 30.0, "HSE06": 32.3}, "principal_values_MHz": {"r²SCAN": [37.2, 37.4, 41.1], "LAK": [28.6, 28.7, 32.7], "HSE06": [31.0, 31.0, 35.0]}}], "ESR_pattern's_standard_deviation_mT": {"whole": {"r²SCAN": 74.2, "LAK": 72.8, "HSE06": 75.7}, "without_the_nucleus_that_adds_most": {"r²SCAN": 35.8, "LAK": 27.5, "HSE06": 37.2}}, "run_times": ["r²SCAN single point with spin, and hyperfine couplings, in VASP (167 atoms): 1,370 s on 16 vCPUs (Intel Xeon).", "LAK single point with spin, and hyperfine couplings, in VASP (167 atoms): 2,802 s on 16 vCPUs (AMD EPYC).", "HSE06 single point with spin, and hyperfine couplings, in VASP (167 atoms): 4,427 s on 32 vCPUs (AMD EPYC)."]}